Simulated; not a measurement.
{"formula": "Ba2MnSi2O7Cl", "space_group": "P4bm", "property": "orbital make-up of the electronic states", "method": {"name": "r²SCAN+U (U = 1.7 eV on Mn), with Löwdin's projections of the states", "program": "our DFT code", "known_error": "In our tests on eleven compounds of Cr to Ni, VASP's U, which acts on other orbitals than our DFT code's, gave the d states 1 to 9 points more of the valence edge, in one made the lowest empty state another band's, and moved the d states' centre up by up to 0.4 eV and the anion's p down by up to 0.6 in the five where those were compared, while another choice of orbitals often changes a share by 10 to 60% of itself."}, "notes": ["Our DFT code projects the states on free atoms' orbitals, made orthogonal by Löwdin's method, and our own script averages over energy, so counts and shares are approximate.", "A shell's centre is the mean energy of the middle 80% of its filled states, over all its element's atoms, and its marks are the means around their 10% and 90% points. Its count includes its share of the bonds, so a formally empty shell has one too.", "What a shell has below the lowest energy that is counted, as in the 2s bands of N, O and F, is left out, so its count can be short.", "Energies are from the valence-band top, and states are counted down to −12 eV, or −17 for Ba 5p. A shell may have gaps between its marks, so its centre is a mean and needn't be a level. Weight in a distant band can pull a mark far out, and the centre too.", "The U lowers the filled states of the shell that it acts on and raises the empty ones, so these figures depend on its size.", "The shares of the highest filled and the lowest empty state are means over any states that are degenerate with them. Those within 0.3 eV can differ, since a flatter band nearby can outweigh that state.", "The rest of the states lies in shells that aren't named, such as most elements' outer s, or in no orbital, as between the atoms. Most metals' empty p shells aren't projected on, so their neighbours' counts and shares take in part of that weight.", "The empty d shell of Ba is projected on for the shares, and not for the counts.", "The d shell of Ba is wide enough to take in part of the neighbours' states, so its weight in the filled states can be too high.", "These states are calculated without spin–orbit coupling, which would split Ba 5p.", "The remaining notes are on the crystal's structure and ground state.", "In our tests on oxides, the gap in r²SCAN with a U missed measured ones by 0.5 eV on average, and was about as often too wide as too narrow.", "r²SCAN+U can choose the wrong magnetic order, or give one to a crystal that really has none."], "caution": "The crystal's structure or ground state is in some doubt; see the notes after the results.", "values": {"filled_shells": {"Ba 5p": {"electrons_per_atom": 5.9, "centre_eV": -10.27, "lower_mark_eV": -10.4, "upper_mark_eV": -9.5}, "Mn 3d": {"electrons_per_atom": 4.9, "centre_eV": -3.1, "lower_mark_eV": -5.1, "upper_mark_eV": -0.5}, "Si 3p": {"electrons_per_atom": 0.9, "centre_eV": -3.88, "lower_mark_eV": -6.5, "upper_mark_eV": -1.5}, "O 2p": {"electrons_per_atom": 5.2, "centre_eV": -2.34, "lower_mark_eV": -5.6, "upper_mark_eV": -0.5}, "Cl 3p": {"electrons_per_atom": 5.7, "centre_eV": -1.91, "lower_mark_eV": -3.5, "upper_mark_eV": -0.7}}, "shares_within_0.3_eV_of_the_valence_band_top_percent": {"O 2p": 70, "Mn 3d": 14, "Cl 3p": 12, "Ba 5d": 1, "the rest": 3}, "shares_within_0.3_eV_of_the_conduction_band_bottom_percent": {"Mn 3d": 57, "O 2p": 31, "Si 3p": 2, "the rest": 10}, "shares_of_the_highest_filled_state_percent": {"O 2p": 39, "Cl 3p": 30, "Mn 3d": 27, "Ba 5d": 1, "the rest": 3}, "shares_of_the_lowest_empty_state_percent": {"Mn 3d": 59, "O 2p": 26, "Si 3p": 2, "the rest": 12}}, "structure": {"cell": {"a": 8.519, "c": 5.428}, "sites": [["Ba", "4c", 0.1699, 0.6699, 0], ["Mn", "2a", 0, 0, 0.3813], ["Si", "4c", 0.3703, 0.8703, 0.4778], ["O", "2b", 0.5, 0, 0.3693], ["O", "4c", 0.3703, 0.8703, 0.7712], ["O", "8d", 0.0791, 0.2074, 0.3415], ["Cl", "2a", 0, 0, 0.8513]], "relaxed_in": "r²SCAN+U (U = 1.7 eV on Mn)", "starting_structure": "a measured one from the Crystallography Open Database"}, "ground_state": {"method": "r²SCAN+U", "program": "our DFT code", "energy_above_hull_meV_per_atom": 0, "magnetic_order": "antiferromagnetic"}, "notes_on_the_results": {"notes": ["The highest energy at which Ba 5p holds most of the states is −10.05 eV, and the next band begins 2.20 eV above that.", "The remaining notes are on the crystal's structure and ground state.", "In rougher runs, whose k-points may differ, another magnetic order lies only 0.5 meV per Mn above the one that is given, and has a gap in r²SCAN+U that is about 0.5 eV narrower.", "The electrons with a U may settle in several states, and this is the lowest that a search found in this cell."]}, "run_times": {"this_property": ["Our DFT code, r²SCAN+U single point with density of states, 2 runs (52 atoms, 3×3×3 k-mesh, 245-point k-mesh for the density of states, spin-polarised): 3.4 to 3.8 min each on 16 vCPUs (AMD EPYC).", "Of these, the runs added for the analysis of the shells (methods run: r²SCAN+U) used 55 vCPU-minutes.", "Of these, the runs added for the analysis of the band edges (methods run: r²SCAN+U) used 61 vCPU-minutes.", "A calculation may also rest on runs that weren't added for it."]}}